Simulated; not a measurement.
{"material": "ZrTi2Ni9", "space_group": "R-3m (166)", "method": "Plane-wave PAW DFT in our DFT code, on a perfect, fully ordered crystal, which may really be disordered, or stable only at another pressure or temperature. The main method, r²SCAN, relaxed it at 0 K within its space group, and searched its primitive cell for a lower electronic or magnetic state. Its Fermi surface is in r²SCAN, PBEsol, LAK (the meta-GGA of Lebeda, Aschebrock and Kümmel), HSE06 and r²SCAN with spin–orbit coupling, all from that structure and any moments, with no further search. Spin–orbit coupling is left out unless it's named. The interpolated bands were cut into sheets at a row of energies, for a thermal mean at 295 K, and Chambers's formula was summed over the electrons' semiclassical orbits on them, without magnetic breakdown. Except in any section on phonons, the scattering isn't calculated. Every state is assumed to have either the same mean free path λ or the same relaxation time, whose size then cancels from the weak-field Hall coefficient.", "definitions": "The Hall tensor R is that of E = (R B) × J, and is negative for electrons. Its mean is a third of its trace. The Hall density is 1/|eR|, from that mean, and counts the carriers only for a single round pocket. ρλ is the resistivity times an equal path, and its mean is that of the mean conductivity. The Hall mobility is the size of the mean R over the mean resistivity, so in an anisotropic metal it mixes directions. It's left out where the anisotropy is extreme, or puts it above the mobility for every choice of axes. The ballistic conductance is per area of the named plane. x lies along a, y in the plane of a and b, and z at right angles to both.", "tests": "Our tests, as shares of a Hall tensor's largest component (or of 0.5e-10 m³/C, if that is more), for assumed scattering: in the main method, finer meshes and sheets moved about 4,000 metals' tensors at 0 K by a median 0.3%, about one in 100 by over 10%, and the worst by 56%. Our own sum over the triangles stands in for the orbits where the usual sheets failed, where ρλ differs over tenfold between directions, or where the tensors at 0 and 295 K lie very far apart. In PBEsol, VASP with BoltzTraP2 repeated 131 cells of up to 8 atoms within a median 2.5% for equal paths and 5% for equal times, though a tenth were over about 20% off, and the worst 73%. The finer settings moved the mean transverse magnetoresistance at 100 T nm by a median 0.3% of itself and up to 20%, where it's over 0.001%. HSE06's k-mesh is twice as coarse as the others', and neither it nor the phonons' meshes were tested.", "lab_check": "Our Hall coefficients missed their lab check, which was fixed beforehand for equal paths. In 15 nonmagnetic compounds at room temperature, two of them silicides and none an aluminide, the main method's differed from the measured ones by a median 59%, with one sign wrong, and 5 of 14 elements' signs were wrong too. For equal times the compounds' differed by 57%, with no sign wrong. With the phonons' own scattering they differed by 39%, with no sign wrong, in the 14 that gave a value. Most of the measurements are of films or were read off figures, and three doubtful ones were left out. Other studies of three of our worst misses, which we looked for only afterwards, differ from those used by up to tenfold and lie nearer to ours, so these figures may overstate our errors up to twofold.", "doubts": ["Some of these results are doubtful; see the notes after them."], "with_the_phonons'_scattering": "Its phonons weren't calculated, so its stability is unchecked too.", "Hall_coefficient_at_295_K_for_assumed_scattering_1e-10_m3_C": {"r²SCAN": {"equal_mean_free_paths": {"field along a": -15.7, "field along c": 21.9, "mean": -3.15}, "equal_relaxation_times": {"field along a": 0.066, "field along c": 49.8, "mean": 16.6}}, "PBEsol": {"equal_mean_free_paths": {"field along a": -13.5, "field along c": 20.0, "mean": -2.33}, "equal_relaxation_times": {"field along a": -0.141, "field along c": 45.9, "mean": 15.2}}, "LAK": {"equal_mean_free_paths": {"field along a": -19.1, "field along c": 29.5, "mean": -2.86}, "equal_relaxation_times": {"field along a": 4.61, "field along c": 64.3, "mean": 24.5}}, "HSE06": {"equal_mean_free_paths": {"field along a": -10.6, "field along c": 15.7, "mean": -1.85}, "equal_relaxation_times": {"field along a": -0.488, "field along c": 35.7, "mean": 11.6}}, "r²SCAN with spin–orbit coupling": {"equal_mean_free_paths": {"field along a": -15.8, "field along c": 22.1, "mean": -3.15}, "equal_relaxation_times": {"field along a": 2.08, "field along c": 50.8, "mean": 18.3}}}, "its_mean_for_equal_paths": {"sign": "All 5 methods with a value have it negative, though they share that assumption.", "range_across_methods_1e-10_m3_C": 1.3, "as_percent_of_their_mean_size": 49.0, "equal_times_give_the_opposite_sign_in": ["r²SCAN", "PBEsol", "LAK", "HSE06", "r²SCAN with spin–orbit coupling"]}, "by_band_in_r²SCAN_for_equal_paths": {"about": "The bands near the Fermi level, upwards in energy, but for those with next to no part. Two that a screw axis sticks together on a face of the zone count as one.", "bands": [{"percent_of_the_conductivity": 0.6, "part_of_the_mean_Hall_coefficient_1e-10_m3_C": 0.944}, {"percent_of_the_conductivity": 40.5, "part_of_the_mean_Hall_coefficient_1e-10_m3_C": 13.2}, {"percent_of_the_conductivity": 59.0, "part_of_the_mean_Hall_coefficient_1e-10_m3_C": -17.3}]}, "magnetoresistance": {"about": "The rise of the resistivity in a field, in % and to no finer than 0.001, for equal paths. It depends only on the field times the path. A mean is over fields and currents along x, y and z. These values have no lab check.", "transverse_mean": {"r²SCAN": {"100 T nm": 1.1, "1000 T nm": 42.0}, "PBEsol": {"100 T nm": 1.1, "1000 T nm": 42.0}, "LAK": {"100 T nm": 1.2, "1000 T nm": 48.0}, "HSE06": {"100 T nm": 0.97, "1000 T nm": 39.0}, "r²SCAN with spin–orbit coupling": {"100 T nm": 1.1, "1000 T nm": 42.0}}, "longitudinal_mean": {"r²SCAN": {"100 T nm": 0.42, "1000 T nm": 11.0}, "PBEsol": {"100 T nm": 0.39, "1000 T nm": 11.0}, "LAK": {"100 T nm": 0.48, "1000 T nm": 12.0}, "HSE06": {"100 T nm": 0.32, "1000 T nm": 11.0}, "r²SCAN with spin–orbit coupling": {"100 T nm": 0.41, "1000 T nm": 11.0}}, "in_r²SCAN_at_100_T_nm": {"field along x": {"current along x": 0.51, "current along y": 1.0, "current along z": 1.9}, "field along y": {"current along x": 1.0, "current along y": 0.5, "current along z": 1.9}, "field along z": {"current along x": 0.46, "current along y": 0.46, "current along z": 0.24}}}, "Fermi_surface": {"r²SCAN": {"rho_lambda_1e-16_ohm_m2": {"along a": 63.8, "along c": 30.6, "mean": 46.8}, "mean_speed_1e5_m_s": 3.8, "ballistic_conductance_1e15_S_m2": {"(0001)": 0.213, "(10-10)": 0.132, "(11-20)": 0.129, "(10-11)": 0.139}}, "PBEsol": {"rho_lambda_1e-16_ohm_m2": {"along a": 59.8, "along c": 29.5, "mean": 44.5}, "mean_speed_1e5_m_s": 3.65, "ballistic_conductance_1e15_S_m2": {"(0001)": 0.221, "(10-10)": 0.14, "(11-20)": 0.136, "(10-11)": 0.147}}, "LAK": {"rho_lambda_1e-16_ohm_m2": {"along a": 75.8, "along c": 34.3, "mean": 54.0}, "mean_speed_1e5_m_s": 3.74, "ballistic_conductance_1e15_S_m2": {"(0001)": 0.187, "(10-10)": 0.112, "(11-20)": 0.11, "(10-11)": 0.118}}, "HSE06": {"rho_lambda_1e-16_ohm_m2": {"along a": 52.1, "along c": 25.2, "mean": 38.4}, "mean_speed_1e5_m_s": 4.7, "ballistic_conductance_1e15_S_m2": {"(0001)": 0.259, "(10-10)": 0.162, "(11-20)": 0.158, "(10-11)": 0.17}}, "r²SCAN with spin–orbit coupling": {"rho_lambda_1e-16_ohm_m2": {"along a": 64.0, "along c": 30.8, "mean": 47.1}, "mean_speed_1e5_m_s": 3.76, "ballistic_conductance_1e15_S_m2": {"(0001)": 0.211, "(10-10)": 0.132, "(11-20)": 0.128, "(10-11)": 0.138}}}, "at_0_K": {"Hall_coefficient_1e-10_m3_C": {"r²SCAN": {"equal_mean_free_paths": {"field along a": -18.1, "field along c": 21.2, "mean": -5.04}, "equal_relaxation_times": {"field along a": -1.3, "field along c": 49.8, "mean": 15.7}}, "PBEsol": {"equal_mean_free_paths": {"field along a": -17.4, "field along c": 19.2, "mean": -5.2}, "equal_relaxation_times": {"field along a": -1.92, "field along c": 46.1, "mean": 14.1}}, "LAK": {"equal_mean_free_paths": {"field along a": -21.0, "field along c": 29.4, "mean": -4.25}, "equal_relaxation_times": {"field along a": 3.32, "field along c": 64.6, "mean": 23.7}}, "r²SCAN with spin–orbit coupling": {"equal_mean_free_paths": {"field along a": -18.3, "field along c": 21.3, "mean": -5.06}, "equal_relaxation_times": {"field along a": -0.248, "field along c": 50.5, "mean": 16.7}}}, "largest_change_of_a_component_with_finer_meshes_and_sheets_in_r²SCAN": {"equal_mean_free_paths": {"1e-10_m3_C": 0.099, "percent_of_the_largest_component": 0.5}, "equal_relaxation_times": {"1e-10_m3_C": 0.05, "percent_of_the_largest_component": 0.1}}}, "copper_calculated_likewise": {"Hall_coefficient_at_295_K_1e-10_m3_C": {"with_the_phonons'_scattering": {"r²SCAN": -0.399, "PBEsol": -0.389, "RPBE": -0.477}, "equal_mean_free_paths": {"r²SCAN": -0.357, "PBEsol": -0.358, "LAK": -0.35, "HSE06": -0.375}, "equal_relaxation_times": {"r²SCAN": -0.452, "PBEsol": -0.453, "LAK": -0.444, "HSE06": -0.472}}, "transverse_magnetoresistance_at_100_T_nm_percent": {"r²SCAN": 0.027, "PBEsol": 0.027, "LAK": 0.027, "HSE06": 0.028}}, "structure_in_r²SCAN": {"conventional_cell": {"lengths_A": [5.1237, 5.1237, 18.7964], "angles_deg": [90.0, 90.0, 120.0]}, "primitive_vectors_A": [[2.5618, 1.4791, 6.2655], [-2.5618, 1.4791, 6.2655], [0.0, -2.9581, 6.2655]], "fractional_sites": [["Zr", 0.0, 0.0, 0.0], ["Ti", 0.2188, 0.2188, 0.2188], ["Ti", 0.7812, 0.7812, 0.7812], ["Ni", 0.5, 0.5, 0.0], ["Ni", 0.0, 0.5, 0.5], ["Ni", 0.5, 0.0, 0.5], ["Ni", 0.7133, 0.2371, 0.7133], ["Ni", 0.7133, 0.7133, 0.2371], ["Ni", 0.2371, 0.7133, 0.7133], ["Ni", 0.2867, 0.7629, 0.2867], ["Ni", 0.7629, 0.2867, 0.2867], ["Ni", 0.2867, 0.2867, 0.7629]]}, "notes_on_the_results": {"doubts": ["The mean Hall coefficient's sign depends on the scattering: r²SCAN's for equal paths is the opposite of that for equal times, and so may be wrong.", "In r²SCAN its bands' parts of the mean Hall coefficient for equal paths nearly cancel, so unequal scattering could change even its sign.", "In r²SCAN its ρλ differs 2.1-fold between directions, so a polycrystal's Hall coefficient can lie far from this mean."]}, "run_times": ["r²SCAN relaxation of the crystal, with a search for lower electronic states, in our DFT code (12 atoms): 2,040 s on 16 vCPUs (Intel Xeon).", "r²SCAN Fermi sheets at 295 K, with their orbits in a magnetic field, in our DFT code (12 atoms): 277 s on 16 vCPUs (Intel Xeon).", "r²SCAN Fermi sheets at 0 K, with their orbits in a magnetic field, in our DFT code, 2 runs (12 atoms): 28 to 313 s each on 16 vCPUs (AMD EPYC, Intel Xeon).", "PBEsol Fermi sheets at 295 K, with their orbits in a magnetic field, in our DFT code (12 atoms): 114 s on 16 vCPUs (AMD EPYC).", "PBEsol Fermi sheets at 0 K, with their orbits in a magnetic field, in our DFT code (12 atoms): 59 s on 16 vCPUs (Intel Xeon).", "LAK Fermi sheets at 295 K, with their orbits in a magnetic field, in our DFT code (12 atoms): 370 s on 16 vCPUs (Intel Xeon).", "LAK Fermi sheets at 0 K, with their orbits in a magnetic field, in our DFT code (12 atoms): 36 s on 16 vCPUs (AMD EPYC).", "HSE06 Fermi sheets at 295 K, with their orbits in a magnetic field, in our DFT code (12 atoms): 532 s on 16 vCPUs (Intel Xeon).", "r²SCAN with spin–orbit coupling Fermi sheets at 295 K, with their orbits in a magnetic field, in our DFT code (12 atoms): 372 s on 16 vCPUs (Intel Xeon).", "r²SCAN with spin–orbit coupling Fermi sheets at 0 K, with their orbits in a magnetic field, in our DFT code (12 atoms): 170 s on 16 vCPUs (AMD EPYC)."]}